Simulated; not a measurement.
{"formula": "KMgZnCl5", "space_group": "C2/c", "property": "Bader charges", "method": {"name": "r²SCAN+rVV10, with Bader's analysis of the density", "program": "our DFT code", "known_error": "In our tests on over 100 crystals, our DFT code's and VASP's mean charges of an element differed by 0.01 e in the median, and by about 0.3 e at most, in perchlorates, where our DFT code's match a calculation with all the electrons."}, "notes": ["Sites are numbered by element in the order of the structure's list, and are given only where an element's atoms differ by 0.05 e or more.", "A Bader charge is not an oxidation state: in a salt it's usually smaller, and in an alloy it also counts how the atoms share the space.", "Our own script averages the atoms' charges, and gives any maximum of the density on a bond between two like atoms of a non-metal or metalloid to those atoms.", "The remaining notes are on the crystal's structure and ground state.", "The gap of a halide in r²SCAN+rVV10 is typically 25 to 35% too narrow, by our tests."], "values": {"mean_charges_e": {"K": 0.87, "Mg": 1.75, "Zn": 1.19, "Cl": -0.76}, "charges_of_unlike_sites_e": {"Cl1": -0.86, "Cl2": -0.73, "Cl3": -0.74}, "mean_basin_volumes_Å3": {"K": 21.1, "Mg": 5.6, "Zn": 12.5, "Cl": 32.0}}, "structure": {"cell": {"a": 8.453, "b": 11.282, "c": 9.009, "beta": 111.94}, "sites": [["K", "4e", 0, 0.3447, 0.25], ["Mg", "4a", 0, 0, 0], ["Zn", "4e", 0, 0.6867, 0.25], ["Cl", "4e", 0, 0.073, 0.25], ["Cl", "8f", 0.1161, 0.2028, 0.6082], ["Cl", "8f", 0.1895, 0.4297, 0.9417]], "relaxed_in": "r²SCAN+rVV10", "starting_structure": "a calculated one from the Alexandria database"}, "ground_state": {"method": "r²SCAN+rVV10", "program": "our DFT code", "energy_above_hull_meV_per_atom": 9, "magnetic_order": "none"}, "run_times": {"this_property": ["Our DFT code, r²SCAN+rVV10 single point with Bader charges (16 atoms, 96 k-points): 11 s on 16 vCPUs (AMD EPYC)."]}}